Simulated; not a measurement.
{"formula": "Fr5Am2S4ICl8", "space_group": "Immm", "property": "magnetic ground state among collinear orders", "method": {"name": "r²SCAN+rVV10", "program": "dft", "known_error": "On compounds of Ce, Yb and the actinides in our tests, it told rightly whether a magnet has a net moment or is an antiferromagnet in 29 of 41, and gave moments to 30 of 43 that have no magnetic order."}, "notes": ["The moments are spins alone, and a site's is that within a sphere whose radius is about 0.4 of its atom's shortest bond.", "A label such as Cl1 counts that element's sites, in the structure's order.", "The values with spin–orbit coupling rest on a further run, with no atom moved and the spins started along c. All the others leave it out.", "Nearly all the compounds of Am and Fr from which the hull is built are copies of like elements' compounds, so a missing competing phase is likelier than usual.", "A partly filled 5f shell has several states in r²SCAN, and a calculation can end in one that is up to 0.1 eV per atom above the lowest, with another gap and another ranking of the magnetic orders. In our tests against measurement, r²SCAN bound trivalent americium too weakly, by about 0.8 eV for each Am atom, and tetravalent by 0.4. So it can make americium divalent where it really isn't.", "The moments on americium are the spins alone, without the orbital moment. In trivalent americium, the usual kind, the orbital moment cancels the spin, so americium may really have no moment.", "r²SCAN puts the filled 5f levels of americium too high and the empty ones too low, so the real gap may be much wider than r²SCAN's, as it was by 1.5 to 2 eV in our tests of three dioxides."], "caution": "Some of these results are doubtful; see the notes after them.", "values": {"magnetic_order": "antiferromagnetic", "kind_of_order_is_decided_in_this_method": true, "net_moment_μB_per_formula_unit": 0.0, "site_moments_μB": {"Am": [5.56, -5.56], "S": [0.18, -0.18], "Cl1": [0.06, -0.06]}, "with_spin_orbit": {"sizes_of_spin_moments_μB": {"Am": 5.31, "S": 0.16}}, "without_it_on_the_same_k_points": {"sizes_of_spin_moments_μB": {"Am": 5.56, "S": 0.18}}, "list_of_orders": [{"order": "the ground state's order (spins opposed in none of the Am–Am pairs at 3.96 Å, all at 7.53 Å and half at 8.10 Å)", "energy_meV_per_magnetic_atom": -14.2}, {"order": "parallel spins", "energy_meV_per_magnetic_atom": 0}, {"order": "spins opposed in none of the Am–Am pairs at 3.96 Å, none at 7.53 Å and half at 8.10 Å", "energy_meV_per_magnetic_atom": 0.3}, {"order": "spins opposed in none of the Am–Am pairs at 3.96 Å, none at 7.53 Å and all at 8.10 Å", "energy_meV_per_magnetic_atom": 0.5}, {"order": "spins opposed in all of the Am–Am pairs at 3.96 Å, all at 7.53 Å and half at 8.10 Å", "energy_meV_per_magnetic_atom": 15.7}]}, "structure": {"cell": {"a": 7.473, "b": 10.708, "c": 17.536}, "sites": [["Fr", "2a", 0, 0, 0], ["Fr", "8l", 0, 0.2646, 0.3333], ["Am", "4j", 0.5, 0, 0.3869], ["S", "8n", 0.2453, 0.4063, 0], ["I", "2b", 0, 0.5, 0.5], ["Cl", "8l", 0, 0.2481, 0.1323], ["Cl", "8m", 0.251, 0, 0.2765]], "relaxed_in": "r²SCAN+rVV10", "starting_structure": "a guess, made by putting other elements into another crystal's structure, with its cell estimated from like compounds, by learned potentials and a fit to DFT's volumes"}, "ground_state": {"method": "r²SCAN+rVV10", "program": "dft", "energy_above_hull_meV_per_atom": 38}, "notes_on_the_results": {"notes": ["By their coarse meshes of k-points, the list's energies can be several meV off.", "Spins are parallel out to 3.97 Å, and opposed in all of the Am–Am pairs at 7.47 Å and in half at 8.10 Å. The spins form alternating (110) layers, 6.1 Å apart.", "This is the lowest state found from eight collinear starts. The list's distances and energies, per Am, are from rougher runs with fewer k-points, on the structure relaxed from parallel spins. With the two compared states relaxed and with the full k-points, this state lies 15.8 meV per Am below parallel spins. The list leaves out further states, from +17.7 up.", "The ground state's band edges weren't searched for again with spin–orbit coupling, so its gap with that may be too wide."]}}